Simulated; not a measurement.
{"formula": "Ce6O5N", "space_group": "C2/m", "property": "Bader charges", "method": {"name": "r²SCAN, with Bader's analysis of the density", "program": "our DFT code", "known_error": "In our tests on over 100 crystals, our DFT code's and VASP's mean charges of an element differed by 0.01 e in the median, and by about 0.3 e at most, in perchlorates, where our DFT code's match a calculation with all the electrons."}, "notes": ["A Bader charge is not an oxidation state: in a salt it's usually smaller, and in an alloy it also counts how the atoms share the space.", "Our own script averages the atoms' charges, and gives any maximum of the density on a bond between two like atoms of a non-metal or metalloid to those atoms.", "Electrons between the atoms, as in an electride, count as an atom's unless the density has a maximum there.", "The remaining notes are on the crystal's structure and ground state.", "r²SCAN leaves the 4f electron of trivalent Ce at the Fermi level, which can make an insulator a metal. A partly filled 4f shell has several states in r²SCAN, and a calculation can end in one that is up to 0.1 eV per atom above the lowest.", "Without a U, r²SCAN can turn an insulating oxide or halide with moments into a metal.", "r²SCAN can give a metal moments that are too large, or that the real one lacks, and can choose the wrong order."], "structure": {"cell": {"a": 6.162, "b": 10.674, "c": 6.156, "beta": 109.51}, "sites": [["Ce", "4i", 0.2514, 0, 0.7474], ["Ce", "8j", 0.2485, 0.3345, 0.7491], ["O", "2a", 0, 0, 0], ["O", "4g", 0, 0.3361, 0], ["O", "4h", 0, 0.1671, 0.5], ["N", "2d", 0, 0.5, 0.5]], "relaxed_in": "r²SCAN", "starting_structure": "a calculated one from the Alexandria database"}, "values": {"mean_charges_e": {"Ce": 1.51, "O": -1.45, "N": -1.84}, "mean_basin_volumes_Å3": {"Ce": 19.3, "O": 12.2, "N": 13.9}}, "ground_state": {"method": "r²SCAN", "program": "our DFT code", "energy_above_hull_meV_per_atom": 0, "magnetic_order": "antiferromagnetic"}, "run_times": {"this_property": ["Our DFT code, r²SCAN single point with Bader charges (12 atoms, 8×8×8 k-mesh, spin-polarised): 4.0 min on 16 vCPUs (Intel Xeon)."]}}